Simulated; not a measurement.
{"step": "CH3CH(CH2)CH3* → CH3C(CH2)CH3* + H*", "abbreviations": {"CH3CH(CH2)CH3": "isobutyl, C4H9"}, "face": "RuAl(100)", "about": "Part of a network of reactions for the thermal atomic layer deposition of RuAl on itself. The slab was cut from the crystal at rev-vdW-DF2's lattice (a = 2.993 Å), and is 8.8 Å thick, with its lowest 57% of atoms held and Al outermost. In rev-vdW-DF2 it had the lowest surface energy of 8 endings of 5 low-index faces that aren't polar, each in its smallest cell, at chemical potentials midway between those of the film's equilibria with its two neighbouring solids. In rev-vdW-DF2's tests of this slab with Cl, CO and an adatom, a finer k-mesh than the energies' moved an energy of adsorption by up to 0.02 eV (0.9%), a wider cell (where the site was the same) by 0.02 eV (0.9%), and more held layers by 0.02 eV (1.2%), where the percentages are of those energies' mean size.", "method": "Plane-wave PAW DFT in our DFT code. rev-vdW-DF2 made the structures and vibrations, from starts that learned potentials proposed, and r²SCAN+rVV10, optB88-vdW and RPBE are single points on those structures. optB88-vdW is close kin to rev-vdW-DF2, so their agreement shows little, and RPBE has no dispersion, so it binds large fragments too weakly. A star marks what is adsorbed. Each fragment is alone in its cell on a clean face, where a film that grows is crowded and rough. Energies are electronic, with no zero-point energy unless they say so. The slab is Al48Ru36, with its lowest 48 atoms held, in a cell of 1.07 nm² by 27.5 Å, with a dipole correction. Its k-mesh is 2×2 shifted for structures and 3×3 for energies, which are extrapolated from a Gaussian smearing of 0.2 eV. Each energy had a search for lower electronic states. rev-vdW-DF2's also tested for a magnet, and the other methods have spin only where it found one. Wavenumbers are with the slab held still, so by the reduced mass the stretch of a bond to one of its atoms is too low, by up to about half where that atom is much the lighter. Reactants and products are each at their lowest found, and apart, from runs that aren't among those timed here. Atoms count as bonded within 1.22 times the sum of their covalent radii plus 0.1 Å, and hollows of different stacking aren't told apart.", "search": "The learned potential PET-MAD began 18 scans and 40 guesses with the bonds half made, and refined the lowest, which it also tried at 24 other places. Another learned potential climbed from 32 copies of the lowest tops. DFT tried 2 of the lowest paths, and a lower one may exist. Moves between sites and conformers are taken to be faster than the step. One calculator jumped between all these structures, which is the likely cause of any warning on its trajectory's energy.", "known_errors": ["Against 15 barriers of small molecules on Ru, Rh, Ir and NiAl, derived from measurements (three are those of functionals that match molecular beams, one of them RPBE), the mean absolute error was 0.41 eV (46% of the mean size) in rev-vdW-DF2, 0.50 (55%) in r²SCAN+rVV10, 0.35 (39%) in optB88-vdW and 0.16 (18%) in RPBE. On average rev-vdW-DF2 put the 7 from the gas 0.56 eV (77%) too low, the 5 splittings on the surface 0.29 eV (31%) too low and the 3 recombinations 0.28 eV (22%) too high. In rev-vdW-DF2, 29 differences between them of over 0.2 eV (0.87 on average) were 58% off, and 86% had the right sign. So rev-vdW-DF2 missed our pass mark (0.2 eV and 25%, with differences under 50% off and 85% right in sign). RPBE met it. Trends between faces are barely tested. No measured case had a halogen, a precursor or a large ligand, or was on Mo or a silicide.", "A random 162 steps were searched again on PET-MAD alone, about three times as hard and from another seed. In rev-vdW-DF2 its top was over 0.1 eV lower (about 14% of a typical barrier) in 24, and that much higher in 11. Only 10 of the lower ones were converged saddles that lead to the products, and those were at most 0.5 eV lower.", "As a test of the program alone, VASP made r²SCAN+rVV10 single points on the same structures for 1099 steps of smaller fragments without spin. Its barriers differed from our DFT code's by a mean 0.004 eV (0.6% of their mean size), and by at most 0.03."], "outcome": "The top is a saddle that was converged on DFT's forces, with a negative curvature along its mode. DFT relaxations from its two sides gave the structures before and after it. Those could stop at 0.05 eV/Å, so either may be a shelf and no true minimum.", "top_above_the_reactants_eV": {"rev-vdW-DF2": 0.93, "r²SCAN+rVV10": 1.0, "optB88-vdW": 0.91, "RPBE": 0.98, "range": "0.09 eV, 9% of their mean size (0.09 eV without RPBE)"}, "reaction_energy_eV": {"rev-vdW-DF2": 0.45, "r²SCAN+rVV10": 0.73, "optB88-vdW": 0.37, "RPBE": 0.59, "range": "0.36 eV, 67% of their mean size (0.36 eV without RPBE)", "signs": "agree"}, "rates": {"about": "By transition-state theory, at kT/h over the highest in free energy of the top and the two sides, with no tunnelling, diffusion or count of equivalent paths. Where two fragments meet, a constant is per site, and is to be multiplied by both coverages. The adsorbate's atoms vibrate harmonically on a rigid slab, with imaginary modes and those under 50 cm⁻¹ raised to that, which understates the entropy of what is loosely bound.", "°C": [200, 300, 400], "forward": {"rev-vdW-DF2_zero_point_change_to_the_top_eV": -0.13, "rev-vdW-DF2_prefactor_over_the_top_at_300_°C_per_s": "5.1e+12", "log10_rate_constant_per_s": {"rev-vdW-DF2": [4.1, 5.7, 6.8], "r²SCAN+rVV10": [3.4, 5.1, 6.3], "optB88-vdW": [4.3, 5.9, 6.9], "RPBE": [3.6, 5.2, 6.4], "range": [0.9, 0.8, 0.6], "range_without_RPBE": [0.9, 0.8, 0.6]}}, "backward": {"rev-vdW-DF2_zero_point_change_to_the_top_eV": 0.03, "rev-vdW-DF2_prefactor_over_the_top_at_300_°C_per_s": "2.7e+13", "log10_rate_constant_per_s": {"rev-vdW-DF2": [8.0, 9.0, 9.7], "r²SCAN+rVV10": [10.2, 10.8, 11.2], "optB88-vdW": [7.3, 8.4, 9.2], "RPBE": [8.9, 9.7, 10.3], "range": [2.9, 2.4, 2.0], "range_without_RPBE": [2.9, 2.4, 2.0]}}}, "in_rev-vdW-DF2": {"apart": {"CH3CH(CH2)CH3*": "C to 1 Al", "CH3C(CH2)CH3*": "C to 1 Al (×2)", "H*": "H to 1 Al"}, "along_the_path": {"before": {"eV_against_the_top_on_the_structures_mesh": -0.92, "parting_C4–H5_Å": 1.14, "bonded": "C to 1 Al"}, "top": {"eV_against_the_top_on_the_structures_mesh": 0.0, "parting_C4–H5_Å": 2.07, "bonded": "C to 1 Al; H to 1 Al"}, "after": {"eV_against_the_top_on_the_structures_mesh": -0.15, "parting_C4–H5_Å": 3.19, "bonded": "H to 1 Al"}}, "at_the_top": {"bonds_to_the_slab_Å": {"C1–Al(s)": [2.3], "H5–Al(s)": [1.64]}, "own_bonds_Å": {"C1–C4": 1.39, "C4–C6": 1.5, "C4–C10": 1.5}, "bader_charge_e": -0.89, "bader_charges_e": {"C1": -0.38, "C4": 0.03, "C6": 0.03, "C10": 0.03}, "work_function_eV": {"clean": 3.36, "with_it": 3.1}, "largest_move_of_a_slab_atom_Å": 0.21, "wavenumbers_cm-1": "193i 41 83 95 132 144 198 201 340 393 410 535 642 717 797 803 905 957 1004 1017 1041 1272 1336 1339 1358 1411 1415 1422 1438 1497 1652 2903 2906 2964 2965 2988 3027 3030 3072", "structure_Å": "C1 0.00 0.00 2.46; H2 0.44 -1.00 2.44; H3 -1.10 0.03 2.45; C4 0.68 1.00 3.14; H5 1.56 2.33 1.84; C6 -0.08 2.17 3.69; H7 0.57 3.03 3.89; H8 -0.88 2.48 2.99; H9 -0.57 1.87 4.64; C10 2.06 0.73 3.67; H11 2.63 0.11 2.96; H12 2.61 1.65 3.87; H13 1.98 0.16 4.61; Al(s) 0.05 0.07 0.16; Al(s) 1.69 2.53 0.21"}}, "run_times": ["a search for a fragment's poses with the learned potential PET-MAD (97 atoms): 542 s on 16 vCPUs (AMD EPYC).", "a search for a step's saddles with the learned potential PET-MAD (97 atoms): 1,315 s on 16 vCPUs (AMD EPYC).", "rev-vdW-DF2 search for a saddle and its ends in our DFT code, with the learned potential PET-MAD choosing the steps (97 atoms): 518 s on 16 vCPUs (AMD EPYC).", "rev-vdW-DF2 relaxation of a slab in our DFT code (84 atoms): 28 s on 16 vCPUs (AMD EPYC).", "rev-vdW-DF2 single point on a slab in our DFT code, with a search for lower electronic states, 3 runs (84 to 97 atoms): 16 to 323 s each on 16 vCPUs (AMD EPYC).", "r²SCAN+rVV10 single point on a slab in our DFT code, with a search for lower electronic states, 2 runs (84 to 97 atoms): 105 to 208 s each on 16 vCPUs (AMD EPYC).", "optB88-vdW single point on a slab in our DFT code, with a search for lower electronic states, 2 runs (84 to 97 atoms): 30 to 69 s each on 16 vCPUs (AMD EPYC).", "RPBE single point on a slab in our DFT code, with a search for lower electronic states, 2 runs (84 to 97 atoms): 25 to 45 s each on 16 vCPUs (AMD EPYC).", "searches for saddles and their ends with a learned potential, and not DFT (97 atoms): 14 s on one shared H100.", "rev-vdW-DF2 force constants of an adsorbate by finite differences in our DFT code, 3 runs (97 atoms): 408 to 519 s each on 16 vCPUs (AMD EPYC)."]}